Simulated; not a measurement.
{"material": "amorphous Ge₈S₅₆Se₃₆", "nominal_atomic_percent": {"Ge": 8.0, "S": 56.0, "Se": 36.0}, "how_its_cells_were_made": "A learned potential (a NEP) cooled 6 melts of about 100 atoms (starting temperature 1200 K) at 0.7 K/ps, under 0.3 GPa, and another, PET-MAD, annealed them. VASP, in r²SCAN+rVV10 without spin, then relaxed each glass's atoms and volume at 0 K. The melts were cooled under a load, which was chosen to bring six trial glasses near their measured densities. So fast a quench leaves more disorder than a real glass has, and the composition may really crystallise or unmix.", "cell": "Number 5 of 6. One cell's values scatter about the glass's.", "atoms_in_the_cell": {"Ge": 8, "S": 56, "Se": 36}, "structure": {"method": "A learned potential's quench, last relaxed in r²SCAN+rVV10 by our DFT code.", "cubic_cell_side_angstrom": 14.294, "positions_angstrom": {"Ge": [[4.71, 3.67, 12.44], [8.0, 6.3, 1.4], [6.55, 0.33, 3.3], [7.41, 1.36, 10.4], [8.59, 13.36, 9.15], [7.78, 3.4, 2.94], [5.83, 7.99, 3.64], [3.45, 9.73, 5.31]], "S": [[6.37, 4.86, 1.94], [11.22, 11.74, 11.35], [9.0, 5.89, 8.25], [7.54, 11.1, 11.14], [13.57, 7.76, 14.28], [9.99, 5.54, 2.14], [3.25, 3.05, 14.07], [4.17, 14.17, 7.66], [6.09, 7.28, 7.15], [8.43, 4.11, 7.38], [11.34, 0.14, 0.08], [12.44, 2.68, 11.43], [4.09, 1.47, 6.47], [7.73, 0.9, 8.22], [11.8, 11.31, 4.23], [6.85, 2.17, 4.55], [3.03, 8.47, 7.14], [12.67, 7.73, 5.06], [0.18, 7.52, 5.94], [5.87, 5.97, 8.52], [8.61, 2.01, 1.41], [3.69, 9.46, 8.79], [8.08, 12.95, 3.47], [6.87, 3.34, 12.98], [10.36, 12.64, 7.96], [8.89, 14.18, 11.23], [2.89, 5.78, 10.59], [1.73, 10.37, 14.08], [2.23, 14.04, 8.57], [0.49, 5.35, 5.79], [8.13, 12.51, 5.45], [0.42, 10.82, 5.84], [13.07, 4.81, 4.85], [11.47, 5.05, 13.53], [14.0, 12.92, 13.0], [12.93, 3.84, 8.43], [11.41, 9.64, 11.34], [6.94, 11.84, 9.24], [13.24, 0.41, 13.64], [0.12, 7.75, 11.29], [13.18, 9.5, 8.51], [3.41, 0.87, 4.55], [9.28, 4.72, 3.9], [7.01, 9.22, 11.28], [1.96, 13.27, 1.51], [3.53, 14.1, 0.33], [11.72, 6.03, 5.85], [7.88, 12.24, 0.19], [7.63, 8.28, 2.37], [8.26, 6.57, 13.5], [2.48, 8.31, 3.81], [2.4, 11.28, 1.51], [11.35, 8.99, 7.9], [2.61, 1.19, 13.43], [10.85, 10.67, 1.1], [4.65, 13.64, 4.0]], "Se": [[4.37, 6.0, 12.23], [13.21, 12.58, 10.94], [10.52, 9.87, 3.26], [5.93, 11.47, 0.81], [0.42, 2.71, 8.75], [9.93, 13.74, 6.14], [5.27, 0.64, 11.16], [1.09, 5.3, 1.8], [10.48, 6.98, 13.61], [0.17, 3.27, 1.1], [0.82, 5.67, 11.4], [0.01, 7.65, 9.01], [14.24, 1.99, 3.05], [10.2, 3.11, 6.47], [11.3, 2.25, 8.32], [7.79, 3.62, 10.99], [4.12, 2.57, 10.43], [8.61, 7.51, 6.91], [13.89, 10.57, 3.78], [0.29, 2.42, 11.2], [6.62, 1.07, 1.04], [5.71, 6.16, 5.13], [9.13, 10.4, 14.15], [1.9, 10.52, 9.64], [13.82, 9.93, 0.13], [11.92, 1.68, 3.29], [4.77, 11.45, 13.02], [11.94, 4.83, 11.3], [4.84, 9.31, 12.25], [13.62, 6.82, 2.02], [2.67, 12.66, 10.2], [2.35, 11.83, 5.54], [11.58, 13.91, 2.22], [10.06, 8.9, 9.85], [5.76, 10.02, 4.87], [3.97, 8.15, 2.18]]}}, "density": {"method": "The volume that VASP's r²SCAN+rVV10 gave after the learned potential's quench.", "known_error": "It was about 4% under the measured density in 32 chalcogenide glasses and films.", "g_per_cm3": 2.97}, "thermal_conductivity": {"method": "Calculated by the harmonic theory of Allen and Feldman, in r²SCAN+rVV10 without spin, by our plane-wave PAW DFT code. That relaxed the cell's atoms again at its volume, to 0.003 eV/Å, and found its force constants by perturbation theory, at 300 eV and Γ. They were interpolated to 4×4×4 wavevectors, with the long-ranged forces of the Born charges. A mode's diffusivity sums its couplings to the others by the heat flux, and we gave that sum's delta function a Gaussian's standard deviation of 0.5 meV, which is four spacings of the lower half of the modes. The modes have Bose–Einstein statistics, and the structure is frozen at every temperature. Anharmonicity, the long free paths of sound waves, any electrons' heat and a film's interfaces are left out.", "known_error": "It usually reads low, and it failed its check on changes. For about 35 chalcogenide glasses and films at room temperature, it gave a median of about 0.75 of the measured value, and 0.6 to 1.15 for eight in ten. Most bulk selenides read about 0.7, as did Ge₂Sb₂Te₅, the best-measured film, while one laboratory's films and two Te-rich glasses mostly read high. It followed the changes among bulk Ge–Ga–Se glasses, but among like tellurides it did worse than assuming none. Other temperatures are unchecked, and many such glasses soften or crystallise below 600 K.", "cautions": ["Some of these results are doubtful; see the notes after them."], "at_300_k_w_per_m_k": 0.131, "along_x_y_and_z_at_300_k_w_per_m_k": [0.129, 0.14, 0.126], "by_temperature_w_per_m_k": {"100 K": 0.119, "150 K": 0.126, "200 K": 0.129, "250 K": 0.13, "300 K": 0.131, "400 K": 0.132, "500 K": 0.133, "600 K": 0.133}, "notes_on_the_results": {"cautions": ["In this cell, some interpolated modes away from Γ are imaginary, and are left out."]}}, "dielectric_response": {"method": "Perturbation theory in r²SCAN+rVV10 by our DFT code, on one shifted k-point, with the ions' part from the harmonic modes at Γ. One soft mode can dominate that part in a cell.", "known_error": "These weren't checked against measurements, and defect levels in a quenched cell's gap can inflate them. In 99 chalcogenide cells the electronic constant was a median 6% above that of a method in VASP, and the static one 9%.", "electronic_dielectric_constant": 5.27, "static_dielectric_constant": 6.12, "mean_born_charges_e": {"Ge": 2.32, "S": -0.31, "Se": -0.04}}, "run_times": ["r²SCAN+rVV10 relaxation, perturbation theory with a field and Allen–Feldman sums in our DFT code (100 atoms): 681 s on 16 vCPUs (AMD EPYC)."]}